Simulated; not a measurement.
{"defect": "Al in place of N", "stack": "orthorhombic Hf₀.₅Zr₀.₅O₂ between TiN(111) electrodes", "series": ["The electrode's outermost N site at interface 1, in a stack of orthorhombic Hf₀.₅Zr₀.₅O₂ between TiN(111) electrodes, by what takes it", "Al in place of N, in a stack of orthorhombic Hf₀.₅Zr₀.₅O₂ between TiN(111) electrodes, by its depth"], "model": "The clean cell has 356 atoms and an area of 160 Å², with sides of 15.2 and 10.5 Å. It repeats the electrode and the oxide with no vacuum, so it's a shorted capacitor with two interfaces, whose outer planes of metal are 17.9 Å apart. The electrode is 7 atomic planes of rock-salt TiN(111), ending in Ti. It's strained by +1.6% and +1.3% in the plane, to fit the oxide, which has r²SCAN's lattice. The oxide has its exact formula, with no further oxygen for the electrode. Its interior is polarised across the layers, from interface 2 towards interface 1, and its planes of Hf and Zr alternate. From interface 1 to 2, its planes of 12 cations have 12, 24, 24, 24, 24, 24 and 12 O atoms before, between and after them. The learned potential PET-MAD annealed its faces from 2200 K, with springs that kept the electrode whole and the layers from mixing. r²SCAN took the lowest of 3 such stacks, tried 28 local disturbances on it (none of the last round lowered it by over 0.06 eV), and relaxed its atoms and period. It is one model, and a real interface has many structures.", "method": "Plane-wave PAW DFT, with waves that fade out about a cutoff of 510 eV and end at 561, a shifted 2×2×1 k-mesh and 0.2 eV of Gaussian smearing, extrapolated to none. The meta-GGA r²SCAN relaxed all the atoms. The screened hybrid HSE06, the meta-GGA LAK and the GGA PBEsol are single points on its structures. Each functional's last run had a search for lower electronic states, and a free spin unless a note says otherwise. A hybrid gives the oxide the widest gap of these, and is the least suited to the metal. The learned potential PET-MAD relaxed 21 starts at this site. r²SCAN relaxed 1 of the resulting forms. Before r²SCAN's lowest form was chosen, another learned potential relaxed 64 distortions of the best so far, and r²SCAN relaxed 3 of the new forms that it gave. The lattice is the clean stack's. Every formation energy includes r²SCAN's step to a 4×4×1 mesh, which is +0.01 eV. The oxide's band edges are its bulk's in the same functional, lined up by the potential at its inner atoms. The cell is neutral, so any charge on the defect comes from the electrodes, whose Fermi level sets it. Every value is for this cell's 6.3 × 10¹³ defects per cm², with no correction to a lone defect. Inside the oxide that density favours smaller charges, lowers a positive defect's levels and raises a negative one's. No value has vibrations or temperature.", "known_errors": "Against 10 measured barriers for electrons, in stacks with stoichiometric interfaces, HSE06 was 1.34 eV off on average (42% of their size), mostly too low. That failed our check, as it did no better between like cases than predicting no change. Against 8 measured barriers for electrons, in stacks with oxidised interfaces, HSE06 was 0.80 eV off on average (25% of their size), mostly too low. That failed our check, as it did no better between like cases than predicting no change. A defect's shift of the barrier had the measured sign in 9 of 9 cases in HSE06, as a median over sites, though 7 of those medians were under 0.1 eV. No formation energy or size of a shift was checked. Where this model's barriers differ from a real gate's, a defect inside the oxide can take another charge there, and its energy differs by about its charge times that. In r²SCAN, doubling the cell's area (at one k-point) lowered the formation energies of charged defects inside the oxide by 0.07 to 0.21 eV in HfO₂ (four cases, averaging 3.5% of their mean size) and by 0.4 to 0.5 eV in SiO₂ (three, 23%). It moved two in amorphous Al₂O₃ by −0.1 and +0.7 eV, the second of which had rebuilt the small cell's glass, and two at an interface by up to 0.06 eV. A harder search, from other random starts, agreed within 0.02 eV in 22 of 23 sampled cases, and lowered one O vacancy in a glass by 1.4 eV (23%). Both used only PET-MAD. Further starts from another learned potential lowered 5 of 50 cases by over 0.1 eV, by a median of 0.4 eV (19%) and up to 4.8, and the method says whether this case had those. No search annealed, so a lower form can still be missed, above all in a glass.", "notes": ["In r²SCAN O146 has left its site, 1.4 Å from the electrode's outer plane at interface 1, for a place 3.7 Å away and 1.4 Å from the electrode's outer plane at interface 1. So the values are of the defect together with that rearrangement.", "In r²SCAN the bonding also changed over 5 Å from the defect (Zr161–O188 and Zr163–O186), which is particular to this model, and the bands' shifts include that dipole.", "In HSE06, LAK, r²SCAN and PBEsol the oxide's inner atoms hold a little charge at the Fermi level, in the tails of the electrode's states or in states of their own.", "With a free spin HSE06 makes a false magnet of this electrode (0.10 μB on its average atom), which its values here include.", "In HSE06, LAK and r²SCAN the spins of far atoms differ from the clean stack's, which adds noise to that energy."], "conventions": "A formation energy exchanges atoms with fcc Al and N₂ molecules. A solid element has its r²SCAN structure and no spin, and a hybrid's energy for a metal is a doubtful zero. Edges and peaks count from the Fermi level, and the near atoms' places from the defect, with z rising through the oxide from interface 1 to 2. The barrier runs from the Fermi level to the oxide's conduction edge. The bands' shift fades towards a far electrode because the two are shorted. The barrier's shift follows that of the bands back to the nearer interface, and a positive one raises the electrode's effective work function.", "the_site_in_the_clean_stack_in_r²SCAN": [{"atom": "N116", "bonds_angstrom": ["Ti 2.07", "Ti 2.07", "Ti 2.08", "Ti 2.11", "Ti 2.13", "Ti 2.15"], "bader_charge": -1.88}], "electron_barrier_of_the_clean_interface_eV": {"HSE06": 0.72, "LAK": 0.5, "r²SCAN": 0.49, "PBEsol": 0.39}, "agreement_of_the_functionals": {"formation_energy": "the same sign in all, with a spread of 0.79 eV, or 14% of its mean size", "shift_of_the_barrier": "within 0.02 eV of zero in some, with a spread of 0.05 eV"}, "relaxed_structure": {"r²SCAN": {"bonds_angstrom": {"Al357": {"N117": 2.0, "N120": 2.0, "Ti137": 2.69, "Ti133": 2.81, "Zr157": 3.06, "Ti136": 3.18}}, "new_bonds_between_host_atoms_angstrom": {"Ti136–O146": 2.1, "Ti137–Zr158": 3.24, "Ti137–O171": 2.15, "Ti137–O175": 2.07, "Ti140–O146": 2.07, "O146–Zr164": 2.17, "O150–Zr162": 2.27, "Zr161–O188": 2.42, "Zr163–O186": 2.39}, "broken_bonds_angstrom": {"N117–Ti137": 3.3, "N120–Ti137": 4.29, "Ti133–O146": 3.99, "Ti134–O146": 5.44, "Ti137–O146": 4.03, "O146–Zr158": 5.45, "Zr162–O171": 3.07, "Zr162–O175": 3.26}, "largest_move_of_a_host_atom_angstrom": {"within 5 Å": 3.7, "beyond": 0.66}, "near_atoms_angstrom": {"Al357": [0.0, 0.0, 0.0], "N117": [0.1, 1.68, -1.08], "N120": [1.5, -0.92, -0.96], "Ti137": [-0.03, 1.54, 2.21], "Ti133": [-2.79, -0.14, 0.21], "Ti95": [-1.41, 0.9, -2.28], "Ti99": [1.62, 0.78, -2.24], "O146": [0.17, -2.44, 1.56], "Ti98": [0.15, -1.88, -2.24], "Ti134": [-1.45, 2.56, 0.14], "Ti138": [1.55, 2.57, 0.11], "Ti121": [3.02, -0.16, 0.15], "Zr157": [-1.1, -1.09, 2.64], "Ti140": [1.58, -2.73, 0.07], "Ti136": [-1.39, -2.85, 0.21], "N77": [0.1, -0.09, -3.45], "N113": [-2.89, 1.65, -1.03]}}}, "other_minima_without_the_electronic_search": {"r²SCAN": [{"eV_higher": 0.36, "bonded_to": "three Ti, two N and one Zr", "spin_in_the_oxide_muB": 0.1}, {"eV_higher": 0.65, "bonded_to": "three Ti, two N and one Zr", "spin_in_the_oxide_muB": 0.3}, {"eV_higher": 0.78, "bonded_to": "three Ti, two N and one Zr", "spin_in_the_oxide_muB": 0.4}]}, "electrons": {"HSE06": {"oxide_edges_nearest_the_defect_in_the_clean_stack_eV": {"valence": -4.84, "conduction": 0.72}, "bader_charges": {"Al357": 0.53, "N117": -2.11, "N120": -2.12, "Ti137": 0.6, "Ti133": 1.27, "Zr157": 1.97, "Ti136": 1.53}, "their_changes_from_the_clean_stack": {"N117": -0.15, "N120": -0.17, "Ti137": -0.62, "Ti133": -0.55, "Zr157": 0.1, "Ti136": 0.07}, "spin_on_the_near_atoms_muB": 2.71, "shift_of_the_oxide's_bands_eV_by_distance_from_that_interface": {"4 Å": 0.05, "7 Å": 0.0, "9 Å": -0.01, "12 Å": 0.0, "14 Å": 0.01}}, "LAK": {"oxide_edges_nearest_the_defect_in_the_clean_stack_eV": {"valence": -4.08, "conduction": 0.5}, "bader_charges": {"Al357": 0.36, "N117": -2.13, "N120": -2.14, "Ti137": 0.62, "Ti133": 1.33, "Zr157": 1.95, "Ti136": 1.55}, "their_changes_from_the_clean_stack": {"N117": -0.14, "N120": -0.17, "Ti137": -0.65, "Ti133": -0.51, "Zr157": 0.14, "Ti136": 0.09}, "spin_on_the_near_atoms_muB": 1.75, "shift_of_the_oxide's_bands_eV_by_distance_from_that_interface": {"4 Å": 0.05, "7 Å": 0.02, "9 Å": 0.0, "12 Å": 0.0, "14 Å": 0.02}}, "r²SCAN": {"oxide_edges_nearest_the_defect_in_the_clean_stack_eV": {"valence": -3.97, "conduction": 0.49}, "bader_charges": {"Al357": 0.48, "N117": -2.07, "N120": -2.08, "Ti137": 0.6, "Ti133": 1.26, "Zr157": 1.91, "Ti136": 1.5}, "their_changes_from_the_clean_stack": {"N117": -0.16, "N120": -0.18, "Ti137": -0.61, "Ti133": -0.52, "Zr157": 0.09, "Ti136": 0.07}, "spin_on_the_near_atoms_muB": 1.61, "shift_of_the_oxide's_bands_eV_by_distance_from_that_interface": {"4 Å": 0.05, "7 Å": 0.01, "9 Å": 0.0, "12 Å": 0.01, "14 Å": 0.02}}, "PBEsol": {"oxide_edges_nearest_the_defect_in_the_clean_stack_eV": {"valence": -3.49, "conduction": 0.39}, "bader_charges": {"Al357": 0.6, "N117": -1.98, "N120": -1.98, "Ti137": 0.55, "Ti133": 1.18, "Zr157": 1.8, "Ti136": 1.43}, "their_changes_from_the_clean_stack": {"N117": -0.17, "N120": -0.18, "Ti137": -0.58, "Ti133": -0.51, "Zr157": 0.02, "Ti136": 0.06}, "spin_on_the_near_atoms_muB": 0.62, "shift_of_the_oxide's_bands_eV_by_distance_from_that_interface": {"4 Å": 0.06, "7 Å": 0.04, "9 Å": 0.02, "12 Å": 0.02, "14 Å": 0.03}}}, "run_times": ["search of the defect's forms with the learned potential PET-MAD (356 atoms): 598 s on 16 vCPUs (Intel Xeon).", "relaxation with r²SCAN (356 atoms): 15 s on one H200.", "single point with r²SCAN (356 atoms): 3,447 s on 32 vCPUs (AMD EPYC).", "relaxation with r²SCAN (356 atoms): 4,376 s on 32 vCPUs (AMD EPYC 9755).", "relaxations with a learned potential, and not DFT (356 atoms): 10 s on one shared H100.", "relaxation with r²SCAN, 4 runs (356 atoms): 73 to 203 s each on one H100.", "single point with r²SCAN, 2 runs (356 atoms): 107 to 113 s each on one H100.", "single point with r²SCAN (356 atoms): 243 s on one H200.", "single point with HSE06 (356 atoms): 2,699 s on one H200.", "single point with HSE06 (356 atoms): 1,120 s on one H100.", "single point with LAK (356 atoms): 6,548 s on 32 vCPUs (AMD EPYC).", "single point with LAK (356 atoms): 252 s on one H100.", "single point with PBEsol (356 atoms): 561 s on 32 vCPUs (AMD EPYC).", "single point with PBEsol (356 atoms): 54 s on one H100."]}